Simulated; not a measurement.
{"formula": "MgNi(OH)2Cl2", "space_group": "P3m1", "property": "effective masses", "method": {"name": "r²SCAN+U+rVV10 without spin–orbit coupling or phonons, as the bare bands' conductivity masses, averaged over each edge's carriers at 300 K", "program": "The DFT code and BoltzTraP2 26.3.1"}, "notes": ["A carrier's mass is the harmonic mean over directions.", "The distance to the next band is the least at one k-point, among the states within 0.1 eV of the edge.", "A density-of-states mass is that of one band with both spins which would hold as many carriers.", "The moments are held in their order, which a real crystal may have lost at 300 K. Another order, even of nearly the same energy, can halve or double a heavy mass.", "Values are capped at 50 mₑ. A heavier mass is only rough, and the interpolation's noise can make it far too light.", "These masses can depend strongly on the U, and with the same U two codes differed by a quarter in one of our tests. Real carriers in such a crystal may hop as small polarons, which are left out.", "The remaining notes are on the crystal's structure and ground state.", "In our tests on oxides of divalent Mn or Ni, the gap in r²SCAN with a U was mostly too narrow, by up to 1.8 eV.", "r²SCAN+U+rVV10 can choose the wrong magnetic order, or give one to a crystal that really has none."], "caution": "Some of these results are doubtful; see the notes after them.", "values": {"electron_mass_mₑ": 5.0, "electron_masses_by_direction_mₑ": {"in the ab plane": 3.3, "along c": "over 50"}, "electron_density_of_states_mass_mₑ": 5.2, "effective_density_of_conduction_states_at_300_K_per_cm3": 3e+20, "conduction_bottom_at": "H", "distance_to_the_next_conduction_band_of_its_spin_eV": 0.4, "distance_to_the_conduction_bottom_of_the_other_spin_eV": 1.27, "hole_mass_mₑ": 2.5, "hole_masses_by_direction_mₑ": {"in the ab plane": 1.7, "along c": "over 50"}, "hole_density_of_states_mass_mₑ": 3.3, "effective_density_of_valence_states_at_300_K_per_cm3": 1.5e+20, "valence_top_at": "A", "distance_to_the_next_valence_band_of_its_spin_eV": 0.0, "distance_to_the_valence_top_of_the_other_spin_eV": 0.13}, "structure": {"cell": {"a": 3.317, "c": 10.347}, "sites": [["Mg", "1a", 0, 0, 0], ["Ni", "1b", "1/3", "2/3", 0.4943], ["O", "1c", "2/3", "1/3", 0.0786], ["O", "1c", "2/3", "1/3", 0.5751], ["H", "1c", "2/3", "1/3", 0.1721], ["H", "1c", "2/3", "1/3", 0.6687], ["Cl", "1a", 0, 0, 0.3495], ["Cl", "1b", "1/3", "2/3", 0.843]], "relaxed_in": "r²SCAN+U+rVV10 (U = 2.4 eV on Ni)", "starting_structure": "a calculated one from the Open Quantum Materials Database"}, "ground_state": {"method": "r²SCAN+U+rVV10", "program": "dft", "energy_above_hull_meV_per_atom": 40, "magnetic_order": "ferromagnetic", "kind_of_order_is_decided_in_this_method": false}, "notes_on_the_results": {"notes": ["Electrons, whose edge lies at H: 3.33 mₑ in the ab plane and 220 along c, with a harmonic mean of 4.96. Their density-of-states mass, that of one band with both spins which would hold as many carriers as all their valleys do, is 5.21 mₑ. At the edge's own wavevector, the next band of its spin lies 0.62 eV higher. Among the states within 0.1 eV of the edge, that vertical distance falls to about 0.40 eV. The other spin's edge lies about 1.27 eV higher.", "Holes, whose edge lies at A: 1.66 mₑ in the ab plane and 170 along c, with a harmonic mean of 2.47. Their density-of-states mass, that of one band with both spins which would hold as many carriers as all their valleys do, is 3.30 mₑ. Two bands of one spin meet at the edge, to within 5 meV. The other spin's edge lies about 0.13 eV lower.", "The remaining notes are on the crystal's structure and ground state.", "The magnetic order is undecided, since the lowest states are too close to rank with confidence."], "on_the_method": {"known_error": "We have no test on magnets or on bands as narrow as its electrons', whose masses depend strongly on the functional and the U, and whose real carriers often hop as small polarons."}}, "run_times": {"this_property": ["r²SCAN+U+rVV10 single point with band energies, 5 runs (8 atoms, 576 k-points, spin-polarised): from 8 s (bands at 69 k-points) to 37 s (bands at 288 k-points) on 16 vCPUs, summing to 1.7 min.", "BoltzTraP2, band interpolation and Boltzmann transport (8 atoms, 8 bands, 508 irreducible k-points): 11 s on 4 vCPUs (AMD EPYC).", "Together these used 28 vCPU-minutes."]}}